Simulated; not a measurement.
{"molecule": "Mo(CO)6", "what": "How hexacarbonylmolybdenum ionises, takes up an electron and breaks into ions, in the gas", "formula": "C6MoO6", "ligands": {"CO": "carbonyl"}, "about": "Each species is calculated as one molecule in vacuum, in its lowest form found. Molecules are chosen to fill series, and some have never been made.", "series": ["The ions of M(CO)6, in the gas", "The ions of Mo(CO)5L (L neutral), in the gas", "The ions of Mo(CO)ₙ, in the gas", "Ions by the loss of CO from M(CO)6, in the gas", "Ions by the loss of CO from Mo(CO)5L (L neutral), in the gas", "Ions by the loss of L from Mo(CO)5L (L neutral), in the gas", "Ions by the loss of CO from Mo(CO)ₙ, in the gas"], "method": {"program": "PySCF 2.15.1, with density fitting. Our own code converges most of its orbitals, by direct minimisation, moves the atoms, and does some of its sums in a faster order.", "structures": "Relaxed in ωB97X-D3(BJ) and def2-TZVP (def2-SVP on C and H past 12 atoms), with core potentials beyond Kr, and with diffuse s and p functions for an anion. Differences of its forces gave the harmonic vibrations. Hirshfeld's charges and spins rest on spherical, spin-restricted Hartree–Fock atoms in their ground configurations, with fractional fillings.", "search": "A neutral's shapes, conformers and spins were searched with the learned potential OrbMol-v2, and then with DFT. Each ion was relaxed in its likely spins, first in def2-SVP, from the neutral's structure, from forms that the potential proposed and, with up to 8 atoms, from stretched and bent ones. It's the lowest form that any start reached, even if its bonds changed. Other isomers weren't searched for, and may lie lower. A second search for Mo(CO)6⁻ started with a neutral ligand pulled off.", "energies": "Differences of single points on those structures, with all electrons and scalar relativity (X2C), in x2c-TZVPPall with diffuse s, p and d functions (on H, x2c-TZVPall with a diffuse s). Each electronic state is the lowest found in ωB97X-D3(BJ), and the other methods start from it. Open shells are unrestricted, and so is a singlet where that was found to lower it. The main method is ωB97M-V, whose VV10 term is added after convergence, and B2GP-PLYP is a double hybrid. Each species has the spin that is lowest in ωB97M-V, unless all three other functionals put another lower. PBE0, and r²SCAN more so, tend to spread a hole or an extra electron too widely, which makes such ions too stable. An anion counts only if it holds its electron, in ωB97M-V and at its own structure, since the energy of one that doesn't depends on the basis.", "shared_terms": "Every method's value includes the same spin–orbit shift, from two-component X2C with Boettger's screening, in a split-valence basis, with 30% exact and 70% non-collinear Slater exchange, whose spin part is scaled where a transition metal's spin would otherwise change. In tests that scaling itself lowered a state by up to 0.14 eV (2% of an ionisation energy), and which states had it isn't recorded. The shift can also miss much of a degenerate level's lowering, which matters most in small radicals of heavy metals. Adiabatic values and thresholds are for 0 K, with the same unscaled zero-point energies. Vertical ones have none. An affinity is positive where the anion lies below the neutral.", "neutrals_whose_search_was_refined_in_PBE0-D3(BJ)_in_dft": ["Mo(CO)6", "Mo(CO)5", "CO"]}, "checks_against_measurements": ["On 24 measured vertical ionisation energies of transition metals' compounds (d⁰ and d¹⁰ halides and oxides, metallocenes and two carbonyls), ωB97M-V is off by a mean of 0.22 eV (2.3%), which passes the limit of 5% that was set beforehand, as do its trends. Its mean signed error is -0.7%, and its largest is 0.64 eV. Its differences between related molecules are 32% off, and 27 of the 30 that are clearly not zero have the right sign. The other methods' mean errors are PBE0-D3(BJ) 3.5% on 24, r²SCAN-D4 4.2% on 24, B2GP-PLYP-D3(BJ) 4.2% on 24, CCSD(T) 1.6% on 16.", "On 23 measured adiabatic ionisation energies of transition metals' compounds (small oxides, carbonyls, Cp compounds and three monofluorides), ωB97M-V is off by a mean of 0.22 eV (2.9%), which passes the limit of 5% that was set beforehand, as do its trends. Its mean signed error is -1.8%, and its largest is 0.68 eV. Its differences between related molecules are 16% off, and 37 of the 38 that are clearly not zero have the right sign. The other methods' mean errors are PBE0-D3(BJ) 2.4% on 23, r²SCAN-D4 2.7% on 23, B2GP-PLYP-D3(BJ) 7.1% on 23, CCSD(T) 1.7% on 14.", "On 36 measured adiabatic electron affinities of transition metals' compounds (mostly oxides and carbonyls, with only two halides), ωB97M-V is off by a mean of 0.20 eV (9.8%), which passes the limit of 12% that was set beforehand, as do its trends. Its mean signed error is -5.6%, and its largest is 0.82 eV. Its differences between related molecules are 32% off, and 71 of the 72 that are clearly not zero have the right sign. The other methods' mean errors are PBE0-D3(BJ) 9.5% on 36, r²SCAN-D4 10.7% on 36, B2GP-PLYP-D3(BJ) 18.5% on 36, CCSD(T) 4.9% on 30.", "On 14 measured vertical detachment energies (two thirds of them of metal halides' closed-shell anions), ωB97M-V is off by a mean of 0.13 eV (2.7%), but that is too few to judge. It gave no value for 1 more. Its mean signed error is -2.0%, and its largest is 0.22 eV. Its differences between related molecules are 17% off, and 5 of the 5 that are clearly not zero have the right sign. The other methods' mean errors are PBE0-D3(BJ) 11.1% on 14, r²SCAN-D4 15.0% on 14, B2GP-PLYP-D3(BJ) 5.4% on 14, CCSD(T) 1.2% on 14.", "On 16 measured thresholds of dissociative ionisation (of halomethanes, three hydrides and three carbonyls), ωB97M-V is off by a mean of 0.25 eV (2.1%), which passes the limit of 3% that was set beforehand, as do its trends. It had no case like this one, so this counts as unchecked.", "Vertical affinities and the other thresholds have no check of their own."], "check_of_the_search": "120 of these molecules, of up to 25 atoms, were drawn at random and calculated again from other starts, with twice the search. Of 63 main-group ones, 59 kept their ionisation energies and adiabatic affinity within 0.05 eV (about 0.5% of an ionisation energy), and in 1 a value changed by over 0.2 eV or only one search found the ion. Of 57 with a transition metal, 54 kept their ionisation energies and adiabatic affinity within 0.05 eV (about 0.5% of an ionisation energy), and in none a value changed by over 0.2 eV or only one search found the ion.", "check_in_a_second_code": "Psi4 1.11 repeated ωB97M-V's single points for 56 small molecules drawn at random, from its own first guess and with no search for the electronic state. Of 99 adiabatic ionisation energies and affinities, 88 agree within 0.02 eV (about 0.2% of an ionisation energy, or 1% of an affinity), and 9 differ by over 0.1 eV. In 8 of those Psi4's total energies are the higher, as they would be if it stopped in a higher state. The median difference is 0.3 meV. ", "doubts": ["Some of these results are doubtful; see the notes after them."], "ionisation": {"vertical_ionisation_energy": {"eV": {"ωB97M-V": 8.34, "PBE0-D3(BJ)": 8.68, "r²SCAN-D4": 8.8, "B2GP-PLYP-D3(BJ)": 8.72}, "agreement": "They agree on its sign, and span 0.46 eV (6% of ωB97M-V's).", "of_which_eV": {"spin–orbit": -0.02}}, "adiabatic_ionisation_energy": {"eV": {"ωB97M-V": 7.96, "PBE0-D3(BJ)": 8.42, "r²SCAN-D4": 8.61, "B2GP-PLYP-D3(BJ)": 8.51}, "agreement": "They agree on its sign, and span 0.65 eV (8% of ωB97M-V's).", "of_which_eV": {"zero-point": -0.04, "spin–orbit": 0.0}}, "the_ion's_relaxation_from_the_neutral's_structure_in_ωB97M-V_eV": -0.36, "the_orbital_that_is_emptied_in_ωB97M-V": {"percent_on": {"Mo 4d": 66, "O 2p": 20, "C 2p": 13}, "rms_radius_Å": 1.9, "without_that_electron_it_is_a": "doublet"}}, "attachment": {"adiabatic_electron_affinity": {"eV": {"ωB97M-V": 0.3, "PBE0-D3(BJ)": 0.6, "r²SCAN-D4": 0.82, "B2GP-PLYP-D3(BJ)": 0.37}, "agreement": "They agree on its sign, and span 0.52 eV (173% of ωB97M-V's).", "of_which_eV": {"zero-point": 0.09, "spin–orbit": 0.0}}, "anion's_vertical_detachment_energy": {"eV": {"ωB97M-V": 1.21, "PBE0-D3(BJ)": 1.55, "r²SCAN-D4": 1.65, "B2GP-PLYP-D3(BJ)": 1.24}, "agreement": "They agree on its sign, and span 0.44 eV (36% of ωB97M-V's).", "of_which_eV": {"spin–orbit": 0.0}}, "the_extra_electron's_orbital_in_the_relaxed_anion_in_ωB97M-V": {"percent_on": {"C 2p": 54, "O 2p": 26, "Mo 4d": 8, "C 2s": 5, "beyond the free atoms' filled and partly filled shells": 6}, "rms_radius_Å": 2.3, "without_that_electron_it_is_a": "singlet"}, "notes": ["At the neutral's structure, Mo(CO)6⁻ isn't bound in these calculations, so no vertical affinity is given."]}, "breaking": {"a_threshold_is": "The least energy that an electron has to bring, for two parts at rest in their lowest forms. An ion can appear later than that, since no barrier or rate of breaking is calculated, and attachment happens only at the molecule's resonances, which aren't calculated either. A negative threshold means that the step gives out energy. To break a bond into neutrals or an ion pair, an electron usually has to excite the molecule first, which can take several eV more than the energy given. Only the breaks that are listed were calculated, and another, such as one within a ligand or the loss of H2 or HX, may need less.", "breaks": [{"parts": [{"species": "Mo(CO)5", "name": "pentacarbonylmolybdenum", "spins": {"Mo(CO)5": "singlet", "Mo(CO)5⁺": "doublet", "Mo(CO)5⁻": "doublet"}, "in_ωB97M-V_eV": {"adiabatic ionisation energy": 7.85, "adiabatic electron affinity": 1.77}}, {"species": "CO", "name": "carbon monoxide", "spins": {"CO": "singlet", "CO⁺": "doublet"}, "in_ωB97M-V_eV": {"adiabatic ionisation energy": 14.21}, "notes": ["No form of CO⁻ was found that holds its electron and lies less than 1 eV above CO, in ωB97X-D3(BJ) and without zero-point energy."]}], "thresholds": [{"bond dissociation energy at 0 K": "Mo(CO)6 → Mo(CO)5 + CO", "eV": {"ωB97M-V": 1.57, "PBE0-D3(BJ)": 1.74, "r²SCAN-D4": 1.75, "B2GP-PLYP-D3(BJ)": 1.76}, "agreement": "They agree on its sign, and span 0.19 eV (12% of ωB97M-V's).", "of_which_eV": {"zero-point": -0.09, "spin–orbit": 0.0}}, {"dissociative ionisation": "e⁻ + Mo(CO)6 → Mo(CO)5⁺ + CO + 2 e⁻", "eV": {"ωB97M-V": 9.43, "PBE0-D3(BJ)": 10.04, "r²SCAN-D4": 10.24, "B2GP-PLYP-D3(BJ)": 10.17}, "agreement": "They agree on its sign, and span 0.81 eV (9% of ωB97M-V's).", "of_which_eV": {"zero-point": -0.12, "spin–orbit": -0.01}, "dissociation_energy_of_Mo(CO)6⁺_into_these_in_ωB97M-V_eV": 1.46}, {"dissociative ionisation": "e⁻ + Mo(CO)6 → Mo(CO)5 + CO⁺ + 2 e⁻", "eV": {"ωB97M-V": 15.78, "PBE0-D3(BJ)": 15.71, "r²SCAN-D4": 15.58, "B2GP-PLYP-D3(BJ)": 15.79}, "agreement": "They agree on its sign, and span 0.21 eV (1% of ωB97M-V's).", "of_which_eV": {"zero-point": -0.09, "spin–orbit": 0.0}, "dissociation_energy_of_Mo(CO)6⁺_into_these_in_ωB97M-V_eV": 7.82}, {"dissociative attachment": "e⁻ + Mo(CO)6 → Mo(CO)5⁻ + CO", "eV": {"ωB97M-V": -0.2, "PBE0-D3(BJ)": -0.27, "r²SCAN-D4": -0.39, "B2GP-PLYP-D3(BJ)": -0.19}, "agreement": "They agree on its sign, and span 0.20 eV (100% of ωB97M-V's).", "of_which_eV": {"zero-point": -0.12, "spin–orbit": 0.0}, "dissociation_energy_of_Mo(CO)6⁻_into_these_in_ωB97M-V_eV": 0.09}, {"ion pair": "e⁻ + Mo(CO)6 → Mo(CO)5⁻ + CO⁺ + e⁻", "eV": {"ωB97M-V": 14.01, "PBE0-D3(BJ)": 13.71, "r²SCAN-D4": 13.44, "B2GP-PLYP-D3(BJ)": 13.83}, "agreement": "They agree on its sign, and span 0.57 eV (4% of ωB97M-V's).", "of_which_eV": {"zero-point": -0.12, "spin–orbit": 0.0}}]}], "notes": ["In ωB97M-V the lowest dissociative ionisation here is e⁻ + Mo(CO)6 → Mo(CO)5⁺ + CO + 2 e⁻, at 9.43 eV. It's the lowest in the other methods too."]}, "structures": [{"species": "Mo(CO)6", "spin": "singlet", "in_ωB97X-D3(BJ)": {"parts": [{"part": "Mo", "count": 1, "Hirshfeld_charge_e": 0.18}, {"part": "CO", "count": 6, "distances_Å": {"Mo–C": 2.06}, "Hirshfeld_charge_e": -0.03}], "angles_degrees": {"C–Mo–C": [90, 180]}, "zero_point_energy_eV": 1.36, "atoms_Å": "Mo 0.000 0.000 0.000; C 0.137 1.256 -1.627; O 0.212 1.950 -2.529; C -1.617 -0.941 -0.863; O -2.512 -1.461 -1.341; C -1.270 1.335 0.922; O -1.971 2.074 1.432; C 1.269 -1.335 -0.923; O 1.971 -2.074 -1.432; C 1.617 0.941 0.863; O 2.512 1.461 1.341; C -0.137 -1.255 1.628; O -0.212 -1.950 2.528"}}, {"species": "Mo(CO)6⁺", "spin": "doublet", "⟨S²⟩_in_ωB97M-V": 0.75, "starts_relaxed": {"by the learned potential": 22, "by DFT": 2}, "in_ωB97X-D3(BJ)": {"parts": [{"part": "Mo", "count": 1, "Hirshfeld_charge_e": 0.32, "Hirshfeld_spin": 0.69}, {"part": "CO", "count": 6, "distances_Å": {"Mo–C": 2.117}, "Hirshfeld_charge_e": 0.11, "Hirshfeld_spin": 0.05}], "angles_degrees": {"C–Mo–C": [86, 94, 180]}, "zero_point_energy_eV": 1.323, "atoms_Å": "Mo 0.000 0.000 0.000; C 0.250 1.272 -1.673; O 0.400 1.947 -2.564; C -1.619 -1.063 -0.856; O -2.472 -1.645 -1.307; C -1.240 1.359 1.048; O -1.890 2.079 1.622; C 1.240 -1.359 -1.047; O 1.891 -2.079 -1.620; C 1.619 1.063 0.855; O 2.473 1.644 1.308; C -0.250 -1.272 1.673; O -0.401 -1.945 2.565"}}, {"species": "Mo(CO)6⁻", "spin": "doublet", "⟨S²⟩_in_ωB97M-V": 0.76, "spins_relaxed": ["doublet", "quartet"], "starts_relaxed": {"by the learned potential": 17, "by DFT": 3}, "in_ωB97X-D3(BJ)": {"parts": [{"part": "Mo", "count": 1, "Hirshfeld_charge_e": 0.16, "Hirshfeld_spin": 0.1}, {"part": "CO", "count": 1, "distances_Å": {"Mo–C": 1.968}, "Hirshfeld_charge_e": -0.23, "Hirshfeld_spin": 0.01}, {"part": "CO", "count": 4, "distances_Å": {"Mo–C": 2.036}, "Hirshfeld_charge_e": -0.16, "Hirshfeld_spin": 0.09}, {"part": "CO", "count": 1, "distances_Å": {"Mo–C": 2.347}, "Hirshfeld_charge_e": -0.31, "Hirshfeld_spin": 0.54}], "angles_degrees": {"C–Mo–C": [79, 87, 89, 90, 92, 93, 94, 173, 174, 175]}, "zero_point_energy_eV": 1.266, "atoms_Å": "Mo 0.000 0.000 0.000; C 0.063 1.280 -1.494; O 0.080 2.065 -2.350; C -1.577 -0.998 -0.813; O -2.459 -1.566 -1.294; C -1.271 1.134 1.114; O -1.986 1.721 1.801; C 1.266 -1.297 -0.934; O 1.984 -2.010 -1.490; C 1.596 0.863 0.923; O 2.506 1.348 1.443; C -0.204 -1.341 1.916; O -0.687 -1.239 2.981"}}], "notes_on_the_results": {"doubts": ["ωB97M-V lies 0.61 eV outside the other functionals' range for e⁻ + Mo(CO)6 → Mo(CO)5⁺ + CO + 2 e⁻ (and over 0.3 eV for the vertical ionisation energy and the adiabatic ionisation energy), so the main value is unsure. In smaller compounds of transition metals where it did so, CCSD(T) usually lay towards the others."]}, "run_times": ["ωB97X-D3(BJ) relaxations of a neutral species, with its vibrations, and its single points in four functionals and with spin–orbit coupling, and its ions at that structure, its Hartree–Fock orbitals and its dipole in small fields, in PySCF (13 atoms): 1,551 s on 16 vCPUs (AMD EPYC).", "search over the ions' shapes, conformers and spins, with the learned potential OrbMol-v2, 2 runs (11 to 13 atoms): 62 to 66 s each on 4 vCPUs (AMD EPYC).", "ωB97X-D3(BJ) relaxations of a cation, with its vibrations, and its single points in four functionals and with spin–orbit coupling, in PySCF (13 atoms): 755 s on 16 vCPUs (AMD EPYC).", "ωB97X-D3(BJ) relaxations of an anion, with its vibrations, and its single points in four functionals and with spin–orbit coupling, in PySCF (13 atoms): 3,272 s on 16 vCPUs (Intel Xeon).", "ωB97X-D3(BJ) relaxations of an anion, in PySCF (13 atoms): 744 s on 32 vCPUs (Intel Xeon).", "ωB97X-D3(BJ) relaxations of a neutral species, with its vibrations, and its single points in four functionals and with spin–orbit coupling, and its ions at that structure, its Hartree–Fock orbitals and its dipole in small fields, in PySCF (11 atoms): 2,296 s on 8 vCPUs (Intel Xeon).", "ωB97X-D3(BJ) relaxations of a cation, with its vibrations, and its single points in four functionals and with spin–orbit coupling, in PySCF (11 atoms): 4,639 s on 8 vCPUs (AMD EPYC).", "ωB97X-D3(BJ) relaxations of an anion, with its vibrations, and its single points in four functionals and with spin–orbit coupling, in PySCF (11 atoms): 5,118 s on 8 vCPUs (Intel Xeon).", "ωB97X-D3(BJ) relaxations of a neutral species, with its vibrations, and its single points in four functionals and with spin–orbit coupling, and its ions at that structure, its Hartree–Fock orbitals and its dipole in small fields, in PySCF (2 atoms): 21 s on 4 vCPUs (AMD EPYC).", "ωB97X-D3(BJ) relaxations of a cation, with its vibrations, and its single points in four functionals and with spin–orbit coupling, in PySCF (2 atoms): 26 s on 4 vCPUs (AMD EPYC).", "ωB97X-D3(BJ) relaxations of an anion, in PySCF (2 atoms): 14 s on 4 vCPUs (AMD EPYC)."]}